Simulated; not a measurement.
{"formula": "V2MoPt", "space_group": "P4/mmm", "property": "optical response and colour of a metal", "method": {"name": "r²SCAN", "program": "dft", "known_error": "In our tests on 21 metals, its reflectance near 633 nm missed the measured one by 4 percentage points in the median, but by 19 to 28 in copper, TiN and AuAl₂, and in an earlier test by 38 in VN."}, "notes": ["The spectrum is that of independent particles, without local fields or spin–orbit coupling. The free electrons' damping isn't calculated, but taken as 0.1 eV. The transitions between bands are smeared by 0.1 eV, and their lifetimes, which would smooth peaks and dips, are left out.", "A reflectance is a flat surface's at normal incidence, and the colour is that of its mirror reflection in daylight. They and ε are means over polarisations. The film is free-standing and has that mean ε, and the sunlight is AM1.5G. The sphere is far smaller than the wavelength, and a value for a range is a mean over photon energy.", "These are the figures of the magnetic order that is given, and can change much with that order. The plasma energy and colour can be far off if the moments are false.", "The lowest plasmon is taken as the first energy at which ε₁ rises through zero with an ε₂ under 2, or under 5 if that zero is sharp. The strongest peak of energy loss can lie far higher. Over 8 eV ε₁ often grazes zero, so the plasmon can be many eV wide, and another zero could have counted. Its energy hasn't been tested against measurement.", "The remaining notes are on the crystal's structure and ground state.", "r²SCAN can give a metal moments that are too large, or that the real one lacks, and can choose the wrong order."], "caution": "The crystal's structure or ground state is in some doubt; see the notes after the results.", "values": {"unscreened_plasma_energy_of_free_electrons_eV": 3.58, "least_unscreened_plasma_energy_over_polarisations_eV": 3.02, "polarisation_of_plasmon_and_onset": "across c", "lowest_plasmon_eV": 11.59, "interband_onset_eV": null, "reflectance_percent": {"450 nm": 57, "550 nm": 63, "633 nm": 66, "650 nm": 66}, "permittivity_at_633_nm": {"ε1": -7.5, "ε2": 35}, "interband_ε2": {"0.5 eV": 119, "0.75 eV": 66, "1 eV": 45, "1.25 eV": 63, "1.5 eV": 51, "2 eV": 34, "3 eV": 22, "5 eV": 12}, "plasmonic_quality_−ε1/ε2_at_633_nm": 0.21, "colour_CIELAB": {"L*": 83, "a*": 2, "b*": 5, "C*": 5}, "sunlight_absorbed_by_an_opaque_piece_percent": 34, "daylight_through_a_10_nm_film_percent": 15, "width_of_hyperbolic_range_eV": 0.0, "absorption_of_a_small_sphere_in_water_um2_per_um3": {"400 to 700 nm": 10, "700 to 1350 nm": 2.7}, "mean_interband_ε2_from_800_to_2500_nm": 63}, "structure": {"cell": {"a": 3.097, "c": 6.006}, "sites": [["V", "2g", 0, 0, 0.2378], ["Mo", "1c", 0.5, 0.5, 0], ["Pt", "1d", 0.5, 0.5, 0.5]], "relaxed_in": "r²SCAN", "starting_structure": "a calculated one from the Alexandria database"}, "ground_state": {"method": "r²SCAN", "program": "dft", "energy_above_hull_meV_per_atom": 116, "magnetic_order": "antiferromagnetic", "kind_of_order_is_decided_in_this_method": false}, "notes_on_the_results": {"notes": ["The free electrons' plasma energy is 3.58 eV (3.8 across c and 3.0 along c). The plasmon is given for light polarised across c, where the crystal conducts best. That polarisation's ε₁ first rises through zero at 1.02 eV, but with an ε₂ of 47 that is too damped to count as a plasmon. The lowest zero that is sharp, or has little loss, is the plasmon at 11.59 eV.", "Up to 8 eV, the mean ε₂ of the transitions between bands has a local peak of 64 at 1.3 eV. For light polarised across c, the ε₂ of the transitions between bands is already over 1 at 0.3 eV, the lowest energy that is looked at, so no onset is given. A clear window, in which it stays under 1 just above the plasmon, is looked for only where the plasmon lies under 5 eV.", "At 633 nm, depending on the polarisation, it reflects 67% across c and 63% along c, a contrast of 4 points.", "The absorption of a small sphere of it in water has no strong, clear peak between 0.5 and 5 eV, but rises to 38 μm² per μm³ by 5 eV. The sphere's plasmon needs ε₁ near −3.5 and a small ε₂.", "From 2.36 eV to 3.18 eV, ε₁ is negative for one polarisation and positive for another, and that is the widest of several such stretches. But to count as hyperbolic it has to be larger in size than ε₂ in both, and no such range is 0.05 eV wide. Within that stretch it comes nearest at 2.80 eV, where ε is −3.8 + 22i across c and 2.5 + 24i along c.", "The remaining notes are on the crystal's structure and ground state.", "The magnetic order is undecided, since the lowest states are too close to rank with confidence."]}, "run_times": {"this_property": ["r²SCAN single point with independent-particle optics (8 atoms, 1,800 k-points, 900-point k-mesh for the optics, 136 bands, k·p interpolation between the k-points, spin-polarised): 87 s on 16 vCPUs (Intel Xeon)."]}}